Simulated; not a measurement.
{"step": "Ru(PhEt)(chd)* + O* → Ru(PhEt)* + cyclo[CH(O)CH2CH2CHCHCH]*", "abbreviations": {"PhEt": "ethylbenzene, C8H10", "chd": "1,3-cyclohexadiene, C6H8"}, "face": "Ru(10-15)", "about": "Part of a network of reactions for the thermal atomic layer deposition of Ru on itself. The slab was cut from the crystal at rev-vdW-DF2's lattice (a = 2.711, c = 4.276 Å), and is 7.2 Å thick, with its lowest 50% of atoms held. It has narrow (0001) terraces, between steps of both close-packed sorts. In rev-vdW-DF2's tests of this slab with Cl, CO and an adatom, a finer k-mesh than the energies' moved an energy of adsorption by up to 0.01 eV (0.6%), a wider cell (where the site was the same) by 0.01 eV (0.6%), and more held layers by 0.13 eV (7.0%), where the percentages are of those energies' mean size.", "method": "Plane-wave PAW DFT in our DFT code. rev-vdW-DF2 made the structures and vibrations, from starts that learned potentials proposed, and r²SCAN+rVV10, optB88-vdW and RPBE are single points on those structures. optB88-vdW is close kin to rev-vdW-DF2, so their agreement shows little, and RPBE has no dispersion, so it binds large fragments too weakly. A star marks what is adsorbed. Each fragment is alone in its cell on a clean face, where a film that grows is crowded and rough. Energies are electronic, with no zero-point energy unless they say so. The slab is Ru100, with its lowest 50 atoms held, in a cell of 1.69 nm² by 25 Å, with a dipole correction. Its k-mesh is 2×2 shifted for structures and 2×2 shifted for energies, which are extrapolated from a Gaussian smearing of 0.2 eV. Each energy had a search for lower electronic states. rev-vdW-DF2's also tested for a magnet, and the other methods have spin only where it found one. Wavenumbers are with the slab held still, so by the reduced mass the stretch of a bond to one of its atoms is too low, by up to about half where that atom is much the lighter. Reactants and products are each at their lowest found, and apart, from runs that aren't among those timed here. For a metal complex that any cycle doses, a whole silane, H2, O2, O3 and N2O, that is only among the forms in which it lands from the gas. Atoms count as bonded within 1.22 times the sum of their covalent radii plus 0.1 Å, and hollows of different stacking aren't told apart.", "search": "The learned potential PET-MAD began 64 scans, and refined the lowest. Another learned potential climbed from 32 copies of the lowest tops. A second search began from a low pose of Ru(PhEt)(chd)* that DFT had relaxed. DFT tried 2 of the lowest paths, and a lower one may exist. Moves between sites and conformers are taken to be faster than the step. One calculator jumped between all these structures, which is the likely cause of any warning on its trajectory's energy.", "known_errors": ["Against 15 barriers of small molecules on Ru, Rh, Ir and NiAl, derived from measurements (three are those of functionals that match molecular beams, one of them RPBE), the mean absolute error was 0.41 eV (46% of the mean size) in rev-vdW-DF2, 0.50 (55%) in r²SCAN+rVV10, 0.35 (39%) in optB88-vdW and 0.16 (18%) in RPBE. On average rev-vdW-DF2 put the 7 from the gas 0.56 eV (77%) too low, the 5 splittings on the surface 0.29 eV (31%) too low and the 3 recombinations 0.28 eV (22%) too high. In rev-vdW-DF2, 29 differences between them of over 0.2 eV (0.87 on average) were 58% off, and 86% had the right sign. So rev-vdW-DF2 missed our pass mark (0.2 eV and 25%, with differences under 50% off and 85% right in sign). RPBE met it. Trends between faces are barely tested. No measured case had a halogen, a precursor or a large ligand, or was on Mo or a silicide.", "In all 26 whole reactions that were checked against tabulated enthalpies (of metal halides, carbonyls and RuO₄), all four methods put the way from the gaseous precursor to the film too far uphill, by a mean 1.6 to 1.9 eV a molecule (47% to 57% of the mean size). Their spread doesn't show this error, and how it's shared among the steps is unknown.", "A random 162 steps were searched again on PET-MAD alone, about three times as hard and from another seed. In rev-vdW-DF2 its top was over 0.1 eV lower (about 14% of a typical barrier) in 24, and that much higher in 11. Only 10 of the lower ones were converged saddles that lead to the products, and those were at most 0.5 eV lower.", "As a test of the program alone, VASP made r²SCAN+rVV10 single points on the same structures for 1099 steps of smaller fragments without spin. Its barriers differed from our DFT code's by a mean 0.004 eV (0.6% of their mean size), and by at most 0.03."], "outcome": "The top is a saddle that was converged on DFT's forces, with a negative curvature along its mode. DFT relaxations from its two sides gave the structures before and after it. Those could stop at 0.05 eV/Å, so either may be a shelf and no true minimum. It's the highest point of a path of several stages, not all of which DFT followed. The saddle's mode hardly changes the reacting Ru–C or C–O distance, so it's mainly another motion, such as a turn, a slide or an approach to the slab.", "top_above_the_reactants_eV": {"rev-vdW-DF2": 2.79, "r²SCAN+rVV10": 2.95, "optB88-vdW": 2.81, "RPBE": 2.94, "range": "0.16 eV, 6% of their mean size (0.16 eV without RPBE)"}, "reaction_energy_eV": {"rev-vdW-DF2": 0.5, "r²SCAN+rVV10": 0.45, "optB88-vdW": 0.45, "RPBE": 0.71, "range": "0.26 eV, 49% of their mean size (0.05 eV without RPBE)", "signs": "agree"}, "rates": {"about": "By transition-state theory, at kT/h over the highest in free energy of the top and the two sides, with no tunnelling, diffusion or count of equivalent paths. Where two fragments meet, a constant is per site, and is to be multiplied by both coverages. The adsorbate's atoms vibrate harmonically on a rigid slab, with imaginary modes and those under 50 cm⁻¹ raised to that, which understates the entropy of what is loosely bound.", "°C": [200, 300, 400], "forward": {"rev-vdW-DF2_zero_point_change_to_the_top_eV": -0.01, "rev-vdW-DF2_prefactor_over_the_top_at_300_°C_per_s": "3.5e+12", "log10_rate_constant_per_s": {"rev-vdW-DF2": [-17.0, -11.9, -8.3], "r²SCAN+rVV10": [-18.8, -13.3, -9.5], "optB88-vdW": [-17.2, -12.0, -8.4], "RPBE": [-18.6, -13.2, -9.3], "range": [1.8, 1.4, 1.2], "range_without_RPBE": [1.8, 1.4, 1.2]}}, "backward": {"rev-vdW-DF2_zero_point_change_to_the_top_eV": -0.09, "rev-vdW-DF2_prefactor_over_the_top_at_300_°C_per_s": "7.2e+12", "log10_rate_constant_per_s": {"rev-vdW-DF2": [-10.6, -6.5, -3.6], "r²SCAN+rVV10": [-12.9, -8.3, -5.2], "optB88-vdW": [-11.3, -7.1, -4.1], "RPBE": [-10.0, -6.0, -3.1], "range": [2.9, 2.3, 2.1], "range_without_RPBE": [2.3, 1.8, 1.6]}}}, "in_rev-vdW-DF2": {"apart": {"Ru(PhEt)(chd)*": "Ru to 5 Ru; C to 1 Ru (×8); C to 2 Ru", "O*": "O to 2 Ru", "Ru(PhEt)*": "Ru to 5 Ru; C to 1 Ru (×4)", "cyclo[CH(O)CH2CH2CHCHCH]*": "O to 3 Ru; C to 1 Ru (×2); C to 2 Ru"}, "along_the_path": {"before": {"eV_against_the_top_on_the_structures_mesh": -1.26, "parting_Ru1–C32_Å": 2.17, "forming_C24–O34_Å": 1.44, "bonded": "Ru to 5 Ru; C to 1 Ru (×7); H to 1 Ru; C to 2 Ru (×2); O to 1 Ru"}, "top": {"eV_against_the_top_on_the_structures_mesh": 0.0, "parting_Ru1–C32_Å": 2.28, "forming_C24–O34_Å": 1.45, "bonded": "Ru to 5 Ru; C to 1 Ru (×7); H to 1 Ru; C to 2 Ru; O to 1 Ru"}, "after": {"eV_against_the_top_on_the_structures_mesh": -0.89, "parting_Ru1–C32_Å": 3.54, "forming_C24–O34_Å": 1.45, "bonded": "Ru to 5 Ru; C to 1 Ru (×8); H to 1 Ru; C to 2 Ru; O to 1 Ru"}}, "at_the_top": {"bonds_to_the_slab_Å": {"Ru1–Ru(s)": [2.55, 2.59, 2.64, 2.65, 2.72], "C6–Ru(s)": [2.44], "H8–Ru(s)": [1.84], "C9–Ru(s)": [2.5], "C10–Ru(s)": [2.13], "C12–Ru(s)": [2.31, 2.43], "C14–Ru(s)": [2.29], "C18–Ru(s)": [2.23], "C20–Ru(s)": [2.15], "C22–Ru(s)": [2.38], "O34–Ru(s)": [2.05]}, "own_bonds_Å": {"C2–C6": 1.52, "C6–H8": 1.2, "C6–C9": 1.5, "C9–C10": 1.44, "C10–C12": 1.44, "C12–C14": 1.47, "Ru1–C16": 2.15, "C14–C16": 1.47, "C9–C18": 1.48, "C16–C18": 1.5, "C20–C22": 1.45, "C22–C24": 1.53, "C24–C26": 1.53, "C26–C29": 1.54, "Ru1–C32": 2.28, "C20–C32": 1.47, "C29–C32": 1.54, "Ru1–O34": 2.26, "C24–O34": 1.45}, "bader_charge_e": -0.93, "bader_charges_e": {"Ru1": 0.4, "C2": 0.03, "C6": -0.05, "C9": -0.09, "C10": -0.13, "C12": -0.17, "C14": -0.13, "C16": -0.11, "C18": -0.12, "C20": -0.15, "C22": -0.15, "C24": 0.47, "C26": 0.03, "C29": 0.04, "C32": -0.14, "O34": -0.94}, "work_function_eV": {"clean": 4.87, "with_it": 3.86}, "d_band_centre_of_the_bonded_atoms_when_clean_eV": -1.43, "largest_move_of_a_slab_atom_Å": 0.17, "wavenumbers_cm-1": "53i 40 55 75 85 97 111 131 156 179 212 220 223 235 243 252 265 284 302 330 351 407 417 438 458 476 500 501 559 573 578 588 671 703 719 753 768 781 790 816 827 830 845 849 861 870 894 905 936 962 971 976 980 1030 1047 1048 1060 1066 1078 1087 1098 1138 1154 1166 1226 1235 1239 1263 1264 1273 1276 1302 1312 1326 1329 1339 1345 1363 1406 1420 1437 1446 1454 1600 1880 2891 2893 2908 2918 2938 2939 2943 2956 2960 2970 2977 2988 2999 3011 3014 3029 3076", "structure_Å": "Ru1 0.00 0.00 0.66; C2 -2.70 -5.96 3.18; H3 -2.35 -6.97 3.44; H4 -2.96 -5.44 4.11; H5 -3.62 -6.08 2.57; C6 -1.61 -5.22 2.41; H7 -0.69 -5.15 3.01; H8 -1.13 -5.99 1.63; C9 -1.92 -3.84 1.90; C10 -3.21 -3.26 2.13; H11 -3.99 -3.86 2.61; C12 -3.47 -1.87 1.86; H13 -4.39 -1.45 2.30; C14 -2.32 -0.97 1.67; H15 -2.48 0.03 2.10; C16 -0.97 -1.52 1.83; H17 -0.46 -1.26 2.77; C18 -0.80 -2.97 1.51; H19 0.19 -3.35 1.81; C20 1.61 2.14 1.98; H21 1.77 3.21 2.18; C22 2.76 1.26 1.91; H23 3.75 1.70 2.00; C24 2.55 -0.11 2.56; H25 3.53 -0.60 2.73; C26 1.77 -0.02 3.87; H27 2.43 0.46 4.61; H28 1.59 -1.05 4.23; C29 0.46 0.77 3.72; H30 -0.42 0.14 3.92; H31 0.42 1.56 4.49; C32 0.35 1.48 2.36; H33 -0.52 2.15 2.33; O34 1.82 -0.93 1.61; Ru(s) -0.78 1.28 -1.45; Ru(s) 0.58 -1.19 -1.51; Ru(s) -2.10 -0.96 -0.61; Ru(s) 1.19 2.32 -0.13; Ru(s) 2.54 -0.03 -0.09; Ru(s) -2.02 -5.66 0.05; Ru(s) -3.44 -3.25 0.01; Ru(s) -4.64 -0.80 0.02; Ru(s) -0.81 -3.38 -0.68"}}, "notes": ["Whatever has over nine atoms other than H is in a wider cell than the rest. Each energy is taken against its own cell's clean slab."], "doubts": ["Some of these results are doubtful; see the notes after them."], "notes_on_the_results": {"doubts": ["Ru(PhEt)(chd)* is 0.23 eV higher in rev-vdW-DF2 in the lowest pose found with no bond past the usual limit.", "Ru(PhEt)(chd)* has a ring that lies on the slab, and holds its Ru by only one carbon, so it's well on the way to splitting.", "Ru(PhEt)* has a ring that lies on the slab, and holds its Ru by only one carbon, so it's well on the way to splitting."]}, "run_times": ["a search for a fragment's poses with the learned potential PET-MAD (133 atoms): 1,886 s on 16 vCPUs (AMD EPYC).", "a search for a step's saddles with the learned potential PET-MAD, 3 runs (134 atoms): 5,713 to 10,482 s each on 16 vCPUs (AMD EPYC, Intel Xeon).", "rev-vdW-DF2 search for a saddle and its ends in our DFT code, with the learned potential PET-MAD choosing the steps, 3 runs (134 atoms): 1,295 to 23,415 s each on 16 vCPUs (AMD EPYC, Intel Xeon).", "rev-vdW-DF2 relaxation of a slab in our DFT code (100 atoms): 60 s on 16 vCPUs (AMD EPYC).", "rev-vdW-DF2 single point on a slab in our DFT code, with a search for lower electronic states, 3 runs (100 to 134 atoms): 44 to 722 s each on 16 vCPUs (AMD EPYC).", "r²SCAN+rVV10 single point on a slab in our DFT code, with a search for lower electronic states, 2 runs (100 to 134 atoms): 226 to 1,073 s each on 16 vCPUs (AMD EPYC, Intel Xeon).", "optB88-vdW single point on a slab in our DFT code, with a search for lower electronic states, 2 runs (100 to 134 atoms): 54 to 159 s each on 16 vCPUs (AMD EPYC, Intel Xeon).", "RPBE single point on a slab in our DFT code, with a search for lower electronic states, 2 runs (100 to 134 atoms): 59 to 66 s each on 16 vCPUs (AMD EPYC, Intel Xeon).", "searches for saddles and their ends with a learned potential, and not DFT (134 atoms): 44 s on one shared H100.", "rev-vdW-DF2 relaxation of a held top in our DFT code, with the learned potential PET-MAD choosing the steps (134 atoms): 209 s on 16 vCPUs (AMD EPYC).", "rev-vdW-DF2 force constants of an adsorbate by finite differences in our DFT code, 6 runs (134 atoms): 1,986 to 4,979 s each on 16 vCPUs (AMD EPYC, Intel Xeon)."]}